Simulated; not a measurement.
{"formula": "KI4", "space_group": "P1", "property": "optical response and colour of a metal", "method": {"name": "r²SCAN+rVV10", "program": "dft", "known_error": "In our tests on 21 metals, its reflectance near 633 nm missed the measured one by 4 percentage points in the median, but by 19 to 28 in copper, TiN and AuAl₂, and in an earlier test by 38 in VN."}, "notes": ["The spectrum is that of independent particles, without local fields or spin–orbit coupling. The free electrons' damping isn't calculated, but taken as 0.1 eV. The transitions between bands are smeared by 0.1 eV, and their lifetimes, which would smooth peaks and dips, are left out.", "A reflectance is a flat surface's at normal incidence, and the colour is that of its mirror reflection in daylight. They and ε are means over polarisations. The film is free-standing and has that mean ε, and the sunlight is AM1.5G. The sphere is far smaller than the wavelength, and a value for a range is a mean over photon energy.", "Local fields would change ε most for light polarised perpendicular to its layers.", "The lowest plasmon is taken as the first energy at which ε₁ rises through zero with an ε₂ under 2, or under 5 if that zero is sharp. The strongest peak of energy loss can lie far higher."], "caution": "The crystal's structure or ground state is in some doubt; see the notes after the results.", "structure": {"cell": {"a": 5.065, "b": 6.003, "c": 8.571, "alpha": 76.58, "beta": 73.16, "gamma": 65.24}, "sites": [["K", "1a", 0, 0, 0], ["I", "1a", 0.3958, 0.9229, 0.2938], ["I", "1a", 0.6081, 0.5602, 0.7552], ["I", "1a", 0.6091, 0.0775, 0.7024], ["I", "1a", 0.9263, 0.4387, 0.249]], "relaxed_in": "r²SCAN+rVV10", "starting_structure": "a calculated one from the Alexandria database"}, "values": {"unscreened_plasma_energy_of_free_electrons_eV": 4.38, "least_unscreened_plasma_energy_over_polarisations_eV": 0.05, "polarisation_of_plasmon_and_onset": "in the direction in which the crystal conducts best", "lowest_plasmon_eV": 4.68, "interband_onset_eV": null, "width_of_clear_window_above_plasmon_eV": 1.55, "reflectance_percent": {"450 nm": 24, "550 nm": 28, "633 nm": 31, "650 nm": 32}, "permittivity_at_633_nm": {"ε1": -1.8, "ε2": 2.0}, "interband_ε2": {"0.5 eV": 0.72, "0.75 eV": 0.69, "1 eV": 1.0, "1.25 eV": 1.1, "1.5 eV": 1.2, "2 eV": 1.7, "3 eV": 1.2, "5 eV": 0.05}, "plasmonic_quality_−ε1/ε2_at_633_nm": 0.9, "colour_CIELAB": {"L*": 60, "a*": 1, "b*": 7, "C*": 7}, "sunlight_absorbed_by_an_opaque_piece_percent": 59, "daylight_through_a_10_nm_film_percent": 83, "width_of_hyperbolic_range_eV": 2.59, "absorption_of_a_small_sphere_in_water_um2_per_um3": {"400 to 700 nm": 23, "700 to 1350 nm": 14}, "mean_interband_ε2_from_800_to_2500_nm": 0.94}, "ground_state": {"method": "r²SCAN+rVV10", "program": "dft", "energy_above_hull_meV_per_atom": 64, "magnetic_order": "none"}, "notes_on_the_results": {"notes": ["The free electrons' plasma energy is 4.38 eV (6.9 nearly perpendicular to the ac plane, 3.2 along a and 0.1 perpendicular to the ab plane). The plasmon is given for light polarised in the direction in which the crystal conducts best. With the transitions between bands, the lowest plasmon lies at 4.68 eV, where that polarisation's ε₁ rises through zero and ε₂, with the free electrons' part, is 0.10.", "Up to 8 eV, the mean ε₂ of the transitions between bands has local peaks of 1.9 at 1.8 eV, 2.4 at 3.4 eV and 5.9 at 7.3 eV. For light polarised in the direction in which the crystal conducts best, the ε₂ of the transitions between bands is already over 1 at 0.3 eV, the lowest energy that is looked at, so no onset is given. But it falls under 1 higher up. Counting only energies below 5 eV, it stays there longest from 3.73 eV, and that stretch ends at 6.23 eV. It stays under 1 from the plasmon up to 6.23 eV, which is a clear window of 1.55 eV.", "At 633 nm, by axis, ε is −9.2 + 4.8i nearly perpendicular to the ac plane, 0.49 + 1.1i along a and 3.3 + 0.07i perpendicular to the ab plane. Depending on the polarisation, the reflectance runs from 8 to 76%, a contrast of 68 points.", "Between 0.5 and 5 eV, a small sphere of it in water absorbs with its most prominent peak at 3.77 eV, where its cross-section for each volume is 138 μm² per μm³ and ε is −3.4 + 0.96i for the polarisation that absorbs most. The sphere's plasmon needs ε₁ near −3.5 and a small ε₂.", "From 0.3 eV, the lowest energy that is looked at, to 2.89 eV the crystal is hyperbolic: ε₁ is negative for one polarisation and positive for another, and in both larger in size than ε₂. The loss matters least at 0.83 eV, where ε is −63 + 10i nearly perpendicular to the ac plane and 3.3 + 0.11i perpendicular to the ab plane. Its upper end is set by the negative ε₁, and just beyond it ε is −2.8 + 2.8i nearly perpendicular to the ac plane. The next widest such range is from 3.49 to 4.63 eV.", "The remaining notes are on the crystal's structure and ground state.", "The crystal's structure is within 0.1 Å of space group C2.", "Another structure of this formula, one built by analogy with a form of CsI₄, in space group P2_1/c, lies 55 meV per atom below the crystal.", "In our runs, under 1% of the halogen-rich crystals that began from a measured structure were metals without moments. So the real crystal may distort, split its valences or take moments, and have a gap, though HSE06 seldom opened one in such a metal's own structure."]}, "run_times": {"this_property": ["r²SCAN+rVV10 single point with independent-particle optics (5 atoms, 315 k-points, 99 bands, k·p interpolation between the k-points): 51 s on 16 vCPUs (Intel Xeon)."]}}